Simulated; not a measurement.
{"formula": "TiPdBi", "space_group": "I4/mmm", "property": "a calculation that gave no result", "of": {"calculation": "magnetocrystalline anisotropy", "settings": {"functional": "r2SCAN", "self-consistent": false}}, "method": {"name": "magnetocrystalline anisotropy, for the crystal as relaxed in r²SCAN", "program": "dft"}, "notes": ["The remaining notes are on the crystal's structure and ground state.", "r²SCAN can give a metal moments that are too large, or that the real one lacks, and can choose the wrong order."], "structure": {"cell": {"a": 4.149, "c": 14.116}, "sites": [["Ti", "4c", 0, 0.5, 0], ["Pd", "4e", 0, 0, 0.1293], ["Bi", "4e", 0, 0, 0.3416]], "relaxed_in": "r²SCAN", "starting_structure": "a calculated one from the Alexandria database"}, "ground_state": {"method": "r²SCAN", "program": "dft", "energy_above_hull_meV_per_atom": 5, "magnetic_order": "ferromagnetic"}, "notes_on_the_results": {"notes": ["The anisotropy is not settled, since the spins' response to spin–orbit coupling could not be solved."]}, "run_times": {"this_calculation": ["r²SCAN single point with force-theorem magnetic anisotropy, stopped by an error (6 atoms, 486 k-points, spin-polarised): 25 s on 16 vCPUs (AMD EPYC)."]}}